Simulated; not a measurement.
{"formula": "Th3N4", "space_group": "R-3m", "property": "relaxed structure and ground state", "method": {"name": "vdW-DF3-opt2", "program": "VASP 6.6.1", "in_general": "The crystal is relaxed with density functional theory in VASP, a plane-wave PAW code, using vdW-DF3-opt2, a nonlocal van der Waals functional, with spin. DFT starts from a learned potential's guess (PET-MAD or PET-OMat) where that lies near the starting structure, and from the starting structure too where the guess goes far. A few collinear magnetic orders are tried wherever a moment survives, and the relaxation keeps the starting symmetry unless such an order lowers it. All this is at 0 K, for perfectly ordered crystals, without zero-point energy, spin–orbit coupling or a Hubbard U. VASP gives the energies, forces and stresses, and our own optimiser moves the atoms and the cell, with the stress corrected for the finite cutoff."}, "notes": ["Thorium has no stable isotope, so this crystal is radioactive."], "structure": {"cell": {"a": 3.872, "c": 27.136}, "sites": [["Th", "3a", 0, 0, 0], ["Th", "6c", 0, 0, 0.2223], ["N", "6c", 0, 0, 0.1323], ["N", "6c", 0, 0, 0.3772]], "relaxed_in": "vdW-DF3-opt2", "starting_structure": "a measured one from the Crystallography Open Database", "before_relaxation": {"space_group": "R-3m", "cell": {"a": 3.875, "c": 27.39}, "sites": [["Th", "3a", 0, 0, 0], ["Th", "6c", 0, 0, 0.2221], ["N", "6c", 0, 0, 0.132], ["N", "6c", 0, 0, 0.3766]]}}, "values": {"volume_Å3_per_atom": 16.78, "density_g_per_cm3": 10.63, "formation_energy_eV_per_atom": -1.786, "band_gap_eV": 1.38, "least_direct_gap_eV": 1.86, "magnetic_order": "none"}, "measured": ["Measured at an unlisted temperature: a = 3.875 Å and c = 27.390 Å (Bowman and Arnold, Acta Crystallographica B 27, 243, 1971; COD 2107066). The relaxed volume is 1.1% smaller. In the measured cell, the relaxed fractional coordinates put every atom within 0.02 Å of its measured place."], "notes_on_the_results": {"notes": ["Relaxed Th₃N₄: space group R-3m, 7 atoms in the primitive cell, 16.78 Å³ per atom, 10.63 g/cm³", "Neighbours: Th1 has 6 N at 2.53 Å and 12 Th (6 at 3.75 and 6 at 3.87 Å) [ThN₆ octahedron, angles 80 to 100°]. Th2 has 7 N (3 at 2.31, 1 at 2.44 and 3 at 2.88 Å) and 12 Th (3 at 3.75, 3 at 3.76 and 6 at 3.87 Å). N1 has 4 Th (3 at 2.31 and 1 at 2.44 Å). N2 has 6 Th (3 at 2.53 and 3 at 2.88 Å).", "Formation energy: −1.786 eV per atom, from fcc Th (space group Fm-3m) and N₂ molecules.", "Magnetism: no moments survive from a start with parallel spins.", "Band gap (vdW-DF3-opt2): 1.38 eV, indirect, from a point near k = (0.31, 0.35, 0.81) to the zone-boundary point k = (0, 0.5, 1). The least direct gap is 1.86 eV, at a point near k = (0.27, 0.36, 1). Here k is in the reciprocal axes of the conventional cell."]}, "run_times": {"this_calculation": ["VASP, vdW-DF3-opt2 single point, 2 runs (7 atoms): 36 s (49 k-points, spin-polarised, light settings) and 53 s (242 k-points) on 16 vCPUs.", "The learned potential PET-OMat, finite-difference Hessian to precondition DFT's relaxation (7 atoms): 12 s on 4 vCPUs (AMD EPYC).", "VASP, vdW-DF3-opt2 relaxation (7 atoms, 49 k-points, 4 steps): 96 s on 16 vCPUs (Intel Xeon).", "VASP, vdW-DF3-opt2 single point with band energies (7 atoms, 100 k-points, bands at 109 k-points): 64 s on 16 vCPUs (AMD EPYC).", "Together these used 67 vCPU-minutes."]}}